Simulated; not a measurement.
{"series": "Cr adatoms at steps of Pd", "what_changes": "the step", "about": "These values are gathered from the members' own records, and the series may have further members that aren't given here. A pair of members is compared in the methods that have both. The methods disagree on it if two put it in opposite orders, each by more than any stated margin, and it's otherwise too close to tell if one is within that margin. Signs are counted likewise. A percentage is null where the mean size is within the margin. Agreement between methods doesn't show that they're right.", "quantities": [{"quantity": "barrier for hopping along the step's foot, in eV", "methods_and_checks": ["Plane-wave PAW in the DFT code. Sites and paths were searched on a learned potential that was corrected to each member's first method, and were converged in every semilocal one, while any hybrid's values are single points. The steps lie only four to six rows apart, and wider terraces weren't tried. That, the slab's thinness and its k-mesh can each move a small value by a large part of itself. A barrier for hopping is the highest saddle on the lowest route that was found from the adatom's lowest site to a copy of it, less that site's energy. Against 5 measured barriers along steps, r²SCAN+rVV10's median error is 35% (0.27 eV), and against 10 measured Ehrlich–Schwoebel barriers it is 0.15 eV (120% of their mean size), with 0.68 eV the worst. PBEsol's are 39% and 136%, and RPBE's 30% and 98%. Always guessing the median measured value would err by 18% and 0.05 eV (44%), so both miss our marks. It was noticed afterwards that one measured descent probably counts from a trap at the step's brink. Counted so, r²SCAN+rVV10's median error falls to 0.10 eV (85%), which still misses. Real steps have kinks, at which descent can be easier."], "members": [{"member": "a B step (with a triangular microfacet) of Pd(111)", "note": "Its own record lists a doubt, and the adatom is only metastable on the surface.", "PBEsol": 0.359, "r²SCAN+rVV10": 0.432, "RPBE": 0.349}, {"member": "a close-packed step of Pd(100)", "note": "Its own record lists a doubt.", "PBEsol": 0.609, "r²SCAN+rVV10": 0.461, "RPBE": 0.493}, {"member": "an A step (with a square microfacet) of Pd(111)", "note": "Its own record lists a doubt.", "PBEsol": 0.54, "r²SCAN+rVV10": 0.401, "RPBE": 0.443}], "agreement": {"margin": 0.02, "all methods": {"on_each_member's_sign": {"agree": 3, "disagree": 0}, "on_each_pair's_order": {"agree": 2, "disagree": 1}}, "r²SCAN+rVV10 against PBEsol": {"on_each_member's_sign": {"agree": 3, "disagree": 0}, "on_each_pair's_order": {"agree": 2, "disagree": 1}, "mean_difference": -0.0713, "mean_absolute_difference_as_percent_of_the_mean_size": 23.9, "mean_absolute_difference_in_changes_between_members_as_percent_of_their_mean_size": 88.4}, "RPBE against PBEsol": {"on_each_member's_sign": {"agree": 3, "disagree": 0}, "on_each_pair's_order": {"agree": 3, "disagree": 0}, "mean_difference": -0.0743, "mean_absolute_difference_as_percent_of_the_mean_size": 14.8, "mean_absolute_difference_in_changes_between_members_as_percent_of_their_mean_size": 42.4}}}, {"quantity": "Ehrlich–Schwoebel barrier, by a hop, in eV", "methods_and_checks": ["Plane-wave PAW in the DFT code. Sites and paths were searched on a learned potential that was corrected to each member's first method, and were converged in every semilocal one, while any hybrid's values are single points. The steps lie only four to six rows apart, and wider terraces weren't tried. That, the slab's thinness and its k-mesh can each move a small value by a large part of itself. An Ehrlich–Schwoebel barrier is the descent's saddle less that of the terrace's hop. Against 5 measured barriers along steps, r²SCAN+rVV10's median error is 35% (0.27 eV), and against 10 measured Ehrlich–Schwoebel barriers it is 0.15 eV (120% of their mean size), with 0.68 eV the worst. PBEsol's are 39% and 136%, and RPBE's 30% and 98%. Always guessing the median measured value would err by 18% and 0.05 eV (44%), so both miss our marks. It was noticed afterwards that one measured descent probably counts from a trap at the step's brink. Counted so, r²SCAN+rVV10's median error falls to 0.10 eV (85%), which still misses. Real steps have kinks, at which descent can be easier."], "members": [{"member": "a B step (with a triangular microfacet) of Pd(111)", "note": "Its own record lists a doubt, and the adatom is only metastable on the surface.", "PBEsol": 0.657, "r²SCAN+rVV10": 0.642, "RPBE": 0.548}, {"member": "a close-packed step of Pd(100)", "note": "Its own record lists a doubt.", "PBEsol": 0.397, "r²SCAN+rVV10": 0.409, "RPBE": 0.314}, {"member": "an A step (with a square microfacet) of Pd(111)", "note": "Its own record lists a doubt.", "PBEsol": 0.597, "r²SCAN+rVV10": 0.569, "RPBE": 0.494}], "agreement": {"margin": 0.02, "all methods": {"on_each_member's_sign": {"agree": 3, "disagree": 0}, "on_each_pair's_order": {"agree": 3, "disagree": 0}}, "r²SCAN+rVV10 against PBEsol": {"on_each_member's_sign": {"agree": 3, "disagree": 0}, "on_each_pair's_order": {"agree": 3, "disagree": 0}, "mean_difference": -0.0103, "mean_absolute_difference_as_percent_of_the_mean_size": 3.3, "mean_absolute_difference_in_changes_between_members_as_percent_of_their_mean_size": 15.4}, "RPBE against PBEsol": {"on_each_member's_sign": {"agree": 3, "disagree": 0}, "on_each_pair's_order": {"agree": 3, "disagree": 0}, "mean_difference": -0.0983, "mean_absolute_difference_as_percent_of_the_mean_size": 17.9, "mean_absolute_difference_in_changes_between_members_as_percent_of_their_mean_size": 10.0}}}, {"quantity": "Ehrlich–Schwoebel barrier, by exchange, in eV", "methods_and_checks": ["Plane-wave PAW in the DFT code. Sites and paths were searched on a learned potential that was corrected to each member's first method, and were converged in every semilocal one, while any hybrid's values are single points. The steps lie only four to six rows apart, and wider terraces weren't tried. That, the slab's thinness and its k-mesh can each move a small value by a large part of itself. An Ehrlich–Schwoebel barrier is the descent's saddle less that of the terrace's hop. Against 5 measured barriers along steps, r²SCAN+rVV10's median error is 35% (0.27 eV), and against 10 measured Ehrlich–Schwoebel barriers it is 0.15 eV (120% of their mean size), with 0.68 eV the worst. PBEsol's are 39% and 136%, and RPBE's 30% and 98%. Always guessing the median measured value would err by 18% and 0.05 eV (44%), so both miss our marks. It was noticed afterwards that one measured descent probably counts from a trap at the step's brink. Counted so, r²SCAN+rVV10's median error falls to 0.10 eV (85%), which still misses. Real steps have kinks, at which descent can be easier."], "members": [{"member": "a B step (with a triangular microfacet) of Pd(111)", "note": "Its own record lists a doubt, and the adatom is only metastable on the surface.", "PBEsol": 0.088, "r²SCAN+rVV10": 0.211, "RPBE": 0.1}, {"member": "a close-packed step of Pd(100)", "note": "Its own record lists a doubt.", "PBEsol": -0.513, "r²SCAN+rVV10": -0.069, "RPBE": -0.352}, {"member": "an A step (with a square microfacet) of Pd(111)", "note": "Its own record lists a doubt.", "PBEsol": 0.133, "r²SCAN+rVV10": 0.294, "RPBE": 0.131}], "agreement": {"margin": 0.02, "all methods": {"on_each_member's_sign": {"agree": 3, "disagree": 0}, "on_each_pair's_order": {"agree": 3, "disagree": 0}}, "r²SCAN+rVV10 against PBEsol": {"on_each_member's_sign": {"agree": 3, "disagree": 0}, "on_each_pair's_order": {"agree": 3, "disagree": 0}, "mean_difference": 0.243, "mean_absolute_difference_as_percent_of_the_mean_size": 99.2, "mean_absolute_difference_in_changes_between_members_as_percent_of_their_mean_size": 49.7}, "RPBE against PBEsol": {"on_each_member's_sign": {"agree": 3, "disagree": 0}, "on_each_pair's_order": {"agree": 3, "disagree": 0}, "mean_difference": 0.057, "mean_absolute_difference_as_percent_of_the_mean_size": 23.8, "mean_absolute_difference_in_changes_between_members_as_percent_of_their_mean_size": 25.2}}}, {"quantity": "energy at the step's foot, from the terrace, in eV", "methods_and_checks": ["Plane-wave PAW in the DFT code. Sites and paths were searched on a learned potential that was corrected to each member's first method, and were converged in every semilocal one, while any hybrid's values are single points. The steps lie only four to six rows apart, and wider terraces weren't tried. That, the slab's thinness and its k-mesh can each move a small value by a large part of itself. It is negative where the step's foot binds the adatom more strongly than the terrace does. It wasn't checked against measurements."], "members": [{"member": "a B step (with a triangular microfacet) of Pd(111)", "note": "Its own record lists a doubt, and the adatom is only metastable on the surface.", "PBEsol": -0.943, "r²SCAN+rVV10": -0.852, "RPBE": -0.772}, {"member": "a close-packed step of Pd(100)", "note": "Its own record lists a doubt.", "PBEsol": -0.496, "r²SCAN+rVV10": -0.452, "RPBE": -0.405}, {"member": "an A step (with a square microfacet) of Pd(111)", "note": "Its own record lists a doubt.", "PBEsol": -1.036, "r²SCAN+rVV10": -0.874, "RPBE": -0.838}], "agreement": {"margin": 0.02, "all methods": {"on_each_member's_sign": {"agree": 3, "disagree": 0}, "on_each_pair's_order": {"agree": 3, "disagree": 0}}, "r²SCAN+rVV10 against PBEsol": {"on_each_member's_sign": {"agree": 3, "disagree": 0}, "on_each_pair's_order": {"agree": 3, "disagree": 0}, "mean_difference": 0.099, "mean_absolute_difference_as_percent_of_the_mean_size": 12.0, "mean_absolute_difference_in_changes_between_members_as_percent_of_their_mean_size": 21.9}, "RPBE against PBEsol": {"on_each_member's_sign": {"agree": 3, "disagree": 0}, "on_each_pair's_order": {"agree": 3, "disagree": 0}, "mean_difference": 0.153, "mean_absolute_difference_as_percent_of_the_mean_size": 18.6, "mean_absolute_difference_in_changes_between_members_as_percent_of_their_mean_size": 19.8}}}, {"quantity": "adsorption energy at the step's foot, in eV", "methods_and_checks": ["Plane-wave PAW in the DFT code. Sites and paths were searched on a learned potential that was corrected to each member's first method, and were converged in every semilocal one, while any hybrid's values are single points. The steps lie only four to six rows apart, and wider terraces weren't tried. That, the slab's thinness and its k-mesh can each move a small value by a large part of itself. An adsorption energy is from the clean slab and the free atom, and is negative where the atom binds. Against 26 measured adsorption energies of metal atoms, nearly all on metals, r²SCAN+rVV10's median error is 26% (0.53 eV; always guessing the measured median gives 15%), and it binds too strongly in 21. That misses our mark of 10%."], "members": [{"member": "a B step (with a triangular microfacet) of Pd(111)", "note": "Its own record lists a doubt, and the adatom is only metastable on the surface.", "PBEsol": -4.284, "r²SCAN+rVV10": -3.859, "RPBE": -3.313}, {"member": "a close-packed step of Pd(100)", "note": "Its own record lists a doubt.", "PBEsol": -4.398, "r²SCAN+rVV10": -3.909, "RPBE": -3.396}, {"member": "an A step (with a square microfacet) of Pd(111)", "note": "Its own record lists a doubt.", "PBEsol": -4.384, "r²SCAN+rVV10": -3.909, "RPBE": -3.398}], "agreement": {"margin": 0.02, "all methods": {"on_each_member's_sign": {"agree": 3, "disagree": 0}, "on_each_pair's_order": {"agree": 2, "disagree": 0, "too_close_to_tell": 1}}, "r²SCAN+rVV10 against PBEsol": {"on_each_member's_sign": {"agree": 3, "disagree": 0}, "on_each_pair's_order": {"agree": 2, "disagree": 0, "too_close_to_tell": 1}, "mean_difference": 0.463, "mean_absolute_difference_as_percent_of_the_mean_size": 10.6, "mean_absolute_difference_in_changes_between_members_as_percent_of_their_mean_size": 56.1}, "RPBE against PBEsol": {"on_each_member's_sign": {"agree": 3, "disagree": 0}, "on_each_pair's_order": {"agree": 2, "disagree": 0, "too_close_to_tell": 1}, "mean_difference": 0.986, "mean_absolute_difference_as_percent_of_the_mean_size": 22.6, "mean_absolute_difference_in_changes_between_members_as_percent_of_their_mean_size": 27.2}}}]}